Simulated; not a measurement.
{"formula": "TaNbNiP", "space_group": "P2_1/m", "property": "Bader charges", "method": {"name": "r²SCAN, with Bader's analysis of the density", "program": "our DFT code", "known_error": "In our tests on over 100 crystals, our DFT code's and VASP's mean charges of an element differed by 0.01 e in the median, and by about 0.3 e at most, in perchlorates, where our DFT code's match a calculation with all the electrons."}, "notes": ["A Bader charge is not an oxidation state: in a salt it's usually smaller, and in an alloy it also counts how the atoms share the space.", "Our own script averages the atoms' charges, and gives any maximum of the density on a bond between two like atoms of a non-metal or metalloid to those atoms.", "Electrons between the atoms, as in an electride, count as an atom's unless the density has a maximum there.", "The values leave out spin–orbit coupling."], "values": {"mean_charges_e": {"Ta": 1.17, "Nb": 1.12, "Ni": -0.93, "P": -1.36}, "mean_basin_volumes_Å3": {"Ta": 14.2, "Nb": 14.1, "Ni": 13.2, "P": 15.9}}, "structure": {"cell": {"a": 5.005, "b": 3.493, "c": 6.991, "beta": 110.14}, "sites": [["Ta", "2e", 0.1908, 0.25, 0.4244], ["Nb", "2e", 0.1971, 0.25, 0.9236], ["Ni", "2e", 0.6374, 0.25, 0.7795], ["P", "2e", 0.6412, 0.25, 0.284]], "relaxed_in": "r²SCAN", "starting_structure": "a calculated one from the Open Quantum Materials Database"}, "ground_state": {"method": "r²SCAN", "program": "our DFT code", "energy_above_hull_meV_per_atom": 37, "magnetic_order": "none"}, "run_times": {"this_property": ["Our DFT code, r²SCAN single point with Bader charges (8 atoms, 756 k-points): 14 s on 16 vCPUs (AMD EPYC)."]}}